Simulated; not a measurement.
{"material": "amorphous As₂₂Te₇₈", "nominal_atomic_percent": {"As": 22.0, "Te": 78.0}, "how_its_cells_were_made": "A learned potential (a NEP) cooled 6 melts of about 100 atoms (starting temperature 1200 K) at 0.7 K/ps, under 0.3 GPa, and another, PET-MAD, annealed them. VASP, in r²SCAN+rVV10 without spin, then relaxed each glass's atoms and volume at 0 K. The melts were cooled under a load, which was chosen to bring six trial glasses near their measured densities. So fast a quench leaves more disorder than a real glass has, and the composition may really crystallise or unmix.", "cell": "Number 1 of 6. One cell's values scatter about the glass's.", "atoms_in_the_cell": {"As": 22, "Te": 78}, "structure": {"method": "A learned potential's quench, last relaxed in r²SCAN+rVV10 by our DFT code.", "cubic_cell_side_angstrom": 15.211, "positions_angstrom": {"As": [[12.58, 9.14, 10.11], [10.87, 2.78, 2.31], [14.37, 7.88, 14.42], [14.13, 1.08, 1.51], [10.29, 4.62, 7.6], [1.91, 7.35, 2.75], [12.41, 6.71, 9.62], [3.24, 6.15, 8.69], [9.97, 6.47, 9.27], [4.77, 5.03, 14.49], [4.74, 10.91, 6.9], [9.45, 8.31, 7.7], [4.6, 13.75, 4.84], [11.8, 12.63, 9.86], [13.38, 3.09, 2.73], [4.98, 13.9, 14.15], [5.18, 11.57, 13.24], [0.95, 14.98, 4.74], [13.52, 14.36, 9.45], [6.89, 0.91, 11.66], [4.13, 13.28, 7.22], [13.87, 11.81, 0.8]], "Te": [[5.79, 7.98, 12.23], [7.67, 5.68, 5.74], [1.53, 1.22, 2.05], [9.19, 10.11, 9.62], [13.53, 1.97, 5.07], [7.53, 12.31, 1.35], [4.06, 1.11, 5.02], [7.73, 2.14, 9.48], [11.68, 10.73, 3.96], [8.17, 10.32, 14.23], [4.17, 3.8, 7.95], [11.21, 11.75, 1.21], [14.33, 14.56, 13.54], [5.28, 2.56, 0.16], [11.12, 11.8, 7.45], [2.73, 8.83, 4.76], [2.19, 9.22, 0.87], [0.46, 13.26, 10.52], [12.49, 5.31, 6.26], [14.3, 2.36, 14.4], [4.9, 9.93, 9.33], [8.64, 14.09, 11.88], [1.93, 5.49, 10.89], [14.38, 9.28, 1.45], [11.74, 3.16, 9.38], [2.25, 1.76, 14.59], [3.37, 2.6, 11.09], [6.17, 11.98, 10.82], [11.42, 2.45, 14.75], [11.98, 8.23, 13.36], [1.89, 13.1, 15.0], [11.39, 6.27, 1.96], [12.38, 0.07, 11.66], [8.66, 8.86, 2.92], [13.99, 11.69, 13.43], [8.41, 5.65, 14.99], [9.58, 3.41, 11.13], [12.37, 5.8, 12.11], [8.65, 8.47, 11.9], [4.43, 5.18, 5.51], [13.64, 14.35, 4.55], [5.99, 6.03, 10.27], [10.31, 2.07, 5.23], [6.23, 10.07, 3.46], [6.02, 2.13, 3.26], [12.46, 9.32, 7.45], [8.02, 3.17, 0.88], [1.61, 4.85, 5.06], [1.46, 0.03, 7.36], [2.55, 11.43, 12.87], [0.59, 11.19, 8.66], [2.8, 7.35, 12.74], [10.97, 14.89, 15.14], [2.1, 12.66, 4.37], [5.1, 8.67, 0.89], [4.41, 12.71, 1.18], [7.25, 11.07, 6.09], [0.05, 9.07, 10.32], [10.51, 11.56, 13.51], [7.55, 1.83, 5.65], [7.63, 14.08, 5.64], [14.39, 11.25, 4.38], [4.38, 6.39, 2.31], [8.04, 6.18, 2.73], [6.34, 14.36, 8.15], [4.59, 15.13, 10.82], [0.3, 8.87, 6.0], [0.63, 1.88, 10.71], [9.95, 14.42, 9.31], [6.8, 7.66, 7.48], [11.89, 7.34, 4.48], [5.95, 3.99, 12.28], [0.79, 6.11, 7.39], [13.94, 5.84, 0.84], [0.12, 2.39, 8.09], [2.2, 4.59, 14.36], [7.54, 14.5, 14.79], [10.45, 0.27, 2.79]]}}, "density": {"method": "The volume that VASP's r²SCAN+rVV10 gave after the learned potential's quench.", "known_error": "It was about 4% under the measured density in 32 chalcogenide glasses and films.", "g_per_cm3": 5.47}, "thermal_conductivity": {"method": "Calculated by the harmonic theory of Allen and Feldman, in r²SCAN+rVV10 without spin, by our plane-wave PAW DFT code. That relaxed the cell's atoms again at its volume, to 0.003 eV/Å, and found its force constants by perturbation theory, at 300 eV and Γ. They were interpolated to 4×4×4 wavevectors. The long-ranged forces of the Born charges are left out in this cell, where the filled and empty levels at that k-point, which may be a defect's, lie within 0.5 eV, and the levels there are smeared by 0.05 eV. A mode's diffusivity sums its couplings to the others by the heat flux, and we gave that sum's delta function a Gaussian's standard deviation of 0.27 meV, which is four spacings of the lower half of the modes. The modes have Bose–Einstein statistics, and the structure is frozen at every temperature. Anharmonicity, the long free paths of sound waves, any electrons' heat and a film's interfaces are left out.", "known_error": "It usually reads low, and it failed its check on changes. For about 35 chalcogenide glasses and films at room temperature, it gave a median of about 0.75 of the measured value, and 0.6 to 1.15 for eight in ten. Most bulk selenides read about 0.7, as did Ge₂Sb₂Te₅, the best-measured film, while one laboratory's films and two Te-rich glasses mostly read high. It followed the changes among bulk Ge–Ga–Se glasses, but among like tellurides it did worse than assuming none. Other temperatures are unchecked, and many such glasses soften or crystallise below 600 K.", "at_300_k_w_per_m_k": 0.128, "along_x_y_and_z_at_300_k_w_per_m_k": [0.137, 0.125, 0.123], "by_temperature_w_per_m_k": {"100 K": 0.122, "150 K": 0.126, "200 K": 0.127, "250 K": 0.128, "300 K": 0.128, "400 K": 0.129, "500 K": 0.129, "600 K": 0.129}}, "run_times": ["r²SCAN+rVV10 relaxation, perturbation theory and Allen–Feldman sums in our DFT code (100 atoms): 3,200 s on 16 vCPUs (AMD EPYC)."]}